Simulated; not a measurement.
{"formula": "Sr2NiTeO6", "space_group": "I4/m", "property": "infrared spectrum", "method": {"name": "r²SCAN+U (U = 2.4 eV on Ni), from the harmonic vibrations at Γ and the Born charges, with those charges from Berry phases, and with the electronic permittivity in HSE06", "program": "dft", "known_error": "In our tests of r²SCAN on 200 measured infrared and Raman lines of 41 crystals, half of the frequencies were within 1.6% and nine in ten within 7%, soft ones worst, but no intensity was compared with a measurement; none of those tests was on a magnet."}, "notes": ["In our tests HSE06's electronic permittivity was 5% below the measured one in MnO, and 7 to 25% below PBEsol+U's in four oxides.", "By symmetry, the optical modes are 3Ag + 3Bg + 3Eg, seen in Raman spectra alone; 4Au + 5Eu, seen in infrared spectra alone; and Bu, seen in neither.", "Only a few kinds of bond are examined in naming a mode's motion, so it may also stretch others.", "The lines are at their harmonic, transverse frequencies. Stability away from Γ wasn't calculated. Intensities are areas, averaged over directions and for a mole of the formula as it's written. A relative one has the largest as 100, and is null where symmetry forbids the line. Brackets give the direction of the field that is absorbed. Only the main shares of the kinetic energy are given.", "The values leave out spin–orbit coupling.", "The remaining notes are on the crystal's structure and ground state.", "In our tests on oxides of divalent Mn or Ni, the gap in r²SCAN with a U was mostly too narrow, by up to 1.8 eV.", "r²SCAN+U can choose the wrong magnetic order, or give one to a crystal that really has none."], "values": {"infrared_active_lines": 9, "strongest_line_cm-1": 660, "its_intensity_km_per_mol": 1766, "total_intensity_km_per_mol": 6522, "highest_polar_longitudinal_frequency_cm-1": 754, "lines": [{"frequency_cm-1": 33, "symmetry": "Eg", "relative_intensity": null, "raman_active": true, "kinetic_energy": "O 94%"}, {"frequency_cm-1": 144, "symmetry": "Eu (⊥ c)", "relative_intensity": 29, "raman_active": false, "kinetic_energy": "Sr 61%, Te 16%, O 16%"}, {"frequency_cm-1": 145, "symmetry": "Eg", "relative_intensity": null, "raman_active": true, "kinetic_energy": "Sr 94%"}, {"frequency_cm-1": 152, "symmetry": "Bg", "relative_intensity": null, "raman_active": true, "kinetic_energy": "Sr 100%"}, {"frequency_cm-1": 168, "symmetry": "Au (∥ c)", "relative_intensity": 10, "raman_active": false, "kinetic_energy": "Sr 61%, Te 16%"}, {"frequency_cm-1": 194, "symmetry": "Ag", "relative_intensity": null, "raman_active": true, "kinetic_energy": "O 100%"}, {"frequency_cm-1": 226, "symmetry": "Au (∥ c)", "relative_intensity": 28, "raman_active": false, "kinetic_energy": "Ni 70%, O 21%"}, {"frequency_cm-1": 230, "symmetry": "Eu (⊥ c)", "relative_intensity": 41, "raman_active": false, "kinetic_energy": "Ni 65%, O 31%"}, {"frequency_cm-1": 278, "symmetry": "Eu (⊥ c)", "relative_intensity": 3, "raman_active": false, "kinetic_energy": "O 86%"}, {"frequency_cm-1": 295, "symmetry": "Bu", "relative_intensity": null, "raman_active": false, "kinetic_energy": "O 100%"}, {"frequency_cm-1": 366, "symmetry": "Au (∥ c)", "relative_intensity": 40, "raman_active": false, "kinetic_energy": "O 57%, Te 39%"}, {"frequency_cm-1": 366, "symmetry": "Eu (⊥ c)", "relative_intensity": 68, "raman_active": false, "kinetic_energy": "O 55%, Te 40%"}, {"frequency_cm-1": 405, "symmetry": "Eg", "relative_intensity": null, "raman_active": true, "kinetic_energy": "O 100%"}, {"frequency_cm-1": 424, "symmetry": "Bg", "relative_intensity": null, "raman_active": true, "kinetic_energy": "O 100%"}, {"frequency_cm-1": 580, "symmetry": "Ag", "relative_intensity": null, "raman_active": true, "kinetic_energy": "O 100%", "motion": "stretches Te–O"}, {"frequency_cm-1": 588, "symmetry": "Bg", "relative_intensity": null, "raman_active": true, "kinetic_energy": "O 100%", "motion": "stretches Te–O"}, {"frequency_cm-1": 652, "symmetry": "Au (∥ c)", "relative_intensity": 50, "raman_active": false, "kinetic_energy": "O 91%", "motion": "stretches Te–O"}, {"frequency_cm-1": 660, "symmetry": "Eu (⊥ c)", "relative_intensity": 100, "raman_active": false, "kinetic_energy": "O 91%", "motion": "stretches Te–O"}, {"frequency_cm-1": 745, "symmetry": "Ag", "relative_intensity": null, "raman_active": true, "kinetic_energy": "O 100%", "motion": "stretches Te–O"}]}, "structure": {"cell": {"a": 5.559, "c": 8.035}, "sites": [["Sr", "4d", 0, 0.5, 0.25], ["Ni", "2a", 0, 0, 0], ["Te", "2b", 0, 0, 0.5], ["O", "4e", 0, 0, 0.2603], ["O", "8h", 0.2179, 0.3005, 0]], "relaxed_in": "r²SCAN+U (U = 2.4 eV on Ni)", "starting_structure": "a calculated one from the Materials Project"}, "ground_state": {"method": "r²SCAN+U", "program": "dft", "energy_above_hull_meV_per_atom": 0, "magnetic_order": "antiferromagnetic"}, "notes_on_the_results": {"notes": ["The Born charges, as means over directions and each element's atoms, are 2.54 for Sr, 2.46 for Ni, 5.04 for Te and −2.10 for O. A line's dipole needn't follow from the mean Born charges, since their principal values run from −2.97 to −1.66 for O."]}, "run_times": {"this_property": ["r²SCAN+U finite-difference Γ-point phonons with their ground state (20 atoms, 64 k-points, spin-polarised): 3.3 min on 16 vCPUs (AMD EPYC).", "r²SCAN+U single point with Berry-phase polarisation, 14 runs (20 atoms, 144 k-points, spin-polarised): 12 to 42 s each on 16 vCPUs (AMD EPYC), summing to 6.7 min.", "HSE06 single point (20 atoms, 36 k-points, spin-polarised): 28 s on 16 vCPUs (AMD EPYC).", "HSE06 DFPT permittivity and Born charges with their ground state (20 atoms, 36 k-points, further k-points of its own for the field's response, spin-polarised): 2.7 min on 32 vCPUs (AMD EPYC).", "Together these used 4.2 vCPU-hours."]}}